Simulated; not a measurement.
{"formula": "In(OH)3", "space_group": "R-3", "property": "relaxed structure and ground state", "method": {"name": "r²SCAN+D4", "program": "dft", "in_general": "The crystal is relaxed with density functional theory in a plane-wave PAW code, using r²SCAN+D4, with spin. That is r²SCAN, a meta-GGA functional, with the D4 correction for dispersion forces. DFT starts from a learned potential's guess (PET-MAD or PET-OMat) where that lies near the starting structure, and from the starting structure too where the guess goes far. A few collinear magnetic orders are tried wherever a moment survives, and the relaxation keeps the starting symmetry unless such an order lowers it. All this is at 0 K, for perfectly ordered crystals, without zero-point energy, spin–orbit coupling or a Hubbard U. D4 adds an attraction between pairs of atoms, whose strength goes by their elements, their numbers of neighbours and their estimated charges, and a term for triples. For many elements the pairs' strength can change abruptly with the number of neighbours, which put steps of up to 40 meV per atom in the energies of their measured crystals as we scaled the cells. Such steps turned up with Be, Na, Mg, K, Ca, Cr, Mn, Fe, Co, Ni, Rb, Sr, Tc, Ru, Pd, In, Sn, Cs, Ba, Eu, Re, Os, Tl and Pb, though seldom with some of them. Smaller ones, of up to about 7 meV per atom, also turned up with some of the other elements, most often Mo and W.", "caveats": ["The real crystal is cubic, with each H in one of two places at random. This is an ordered model of it."]}, "notes": ["The dispersion term of r²SCAN+D4 can change abruptly with an atom's number of neighbours. As we scaled measured crystals' cells, this put steps of up to 8 meV per atom in the energies of some with In. We didn't check this crystal or its elements' references for such a step. One could make its cell and energy wrong."], "structure": {"cell": {"a": 11.29, "c": 6.838}, "sites": [["In", "3a", 0, 0, 0], ["In", "9e", 0.5, 0, 0], ["O", "18f", 0.0069, 0.1629, 0.176], ["O", "18f", 0.0532, 0.2733, 0.6044], ["H", "18f", 0.0239, 0.5991, 0.6496], ["H", "18f", 0.0739, 0.8811, 0.7373]], "relaxed_in": "r²SCAN+D4", "starting_structure": "a calculated one from the Materials Project", "before_relaxation": {"space_group": "R-3", "cell": {"a": 11.299, "c": 6.842}, "sites": [["In", "3a", 0, 0, 0], ["In", "9e", 0.5, 0, 0], ["O", "18f", 0.0059, 0.1628, 0.1761], ["O", "18f", 0.0541, 0.2744, 0.6059], ["H", "18f", 0.0256, 0.6002, 0.6485], ["H", "18f", 0.0758, 0.8808, 0.7379]]}}, "values": {"volume_Å3_per_atom": 8.99, "density_g_per_cm3": 4.38, "formation_energy_eV_per_atom": -1.403, "band_gap_eV": 3.6, "least_direct_gap_eV": 3.71, "magnetic_order": "none"}, "notes_on_the_results": {"notes": ["Relaxed In(OH)₃: space group R-3, 28 atoms in the primitive cell, 8.99 Å³ per atom, 4.38 g/cm³", "Neighbours: In1 has 6 O at 2.17 Å [InO₆ octahedron]. In2 has 6 O (2 at 2.15, 2 at 2.16 and 2 at 2.19 Å) [InO₆ octahedron, angles 86 to 94°]. O1 has 1 H at 0.99 Å and 2 In at 2.15 and 2.17 Å (In–O–In 134°). O2 has 1 H at 0.98 Å and 2 In at 2.16 and 2.19 Å (In–O–In 132°). H1 has 1 O at 0.98 Å, and faces 1 O at 1.85 Å (O–H···O 176°). H2 has 1 O at 0.99 Å, and faces 1 O at 1.70 Å (O–H···O 173°). The shortest In–In distance is 3.98 Å.", "Formation energy: −1.403 eV per atom, from fcc In (space group Fm-3m, not its usual form), O₂ molecules and H₂ molecules.", "Magnetism: no moments survive from a start with parallel spins.", "Band gap (r²SCAN+D4): 3.60 eV, indirect, from the zone-boundary point k = (0, 1, 0.5) to Γ. The least direct gap is 3.71 eV, at Γ. Here k is in the reciprocal axes of the conventional cell."]}, "run_times": {"this_calculation": ["The learned potential PET-MAD, first guess at the structure, which DFT may not use (28 atoms): 15 s on 4 vCPUs (AMD EPYC).", "r²SCAN+D4 single point (28 atoms, 32 k-points, spin-polarised): 9 s on 4 vCPUs (AMD EPYC).", "r²SCAN+D4 single point (28 atoms, 175 k-points): 9 s on 16 vCPUs (Intel Xeon).", "r²SCAN+D4 relaxation (28 atoms, 32 k-points, 5 steps): 9 s on 16 vCPUs (Intel Xeon).", "r²SCAN+D4 single point with band energies (28 atoms, 32 k-points, bands at 41 k-points): 9 s on 16 vCPUs (AMD EPYC).", "r²SCAN+D4 single point with band energies (28 atoms, 32 k-points, bands at 6 k-points): 6 s on 4 vCPUs (AMD EPYC).", "Together these used 9.2 vCPU-minutes."]}}